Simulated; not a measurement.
{"formula": "ZnCo2Se4", "space_group": "Fd-3m", "property": "electric field gradients and quadrupole couplings", "method": {"name": "r²SCAN", "program": "dft", "known_error": "In our tests on 74 crystals, 83 quadrupole couplings of various elements lay typically 10% from the measured ones, and within 25% four times in five, though small ones can be far off."}, "notes": ["The gradients are for atoms at rest. Vzz is the tensor's principal value of largest size. A coupling is the size of eQVzz/h, for the isotope's tabulated quadrupole moment Q (Stone, IAEA, INDC(NDS)-0833, 2021)."], "caution": "The crystal's structure or ground state is in some doubt; see the notes after the results.", "structure": {"origin_choice": 2, "cell": {"a": 10.116}, "sites": [["Zn", "8a", 0.125, 0.125, 0.125], ["Co", "16d", 0.5, 0.5, 0.5], ["Se", "32e", 0.2644, 0.2644, 0.2644]], "relaxed_in": "r²SCAN", "starting_structure": "a calculated one from the Alexandria database"}, "values": {"sites": {"Zn": {"Vzz_1e21_V_per_m2": 0.0}, "Co": {"Vzz_1e21_V_per_m2": -2.59, "asymmetry": 0.0, "Vzz_axis": "along ⟨111⟩", "isotope": "59Co", "quadrupole_coupling_size_MHz": 26.3, "highest_NQR_line_MHz": 5.64}, "Se": {"Vzz_1e21_V_per_m2": 4.15, "asymmetry": 0.0}}}, "ground_state": {"method": "r²SCAN", "program": "dft", "energy_above_hull_meV_per_atom": 24, "magnetic_order": "none"}, "notes_on_the_results": {"notes": ["Among the atoms of Co, Vzz lies along 4 different directions.", "By Löwdin's projections, Co's d orbitals hold 7.79 electrons, and dxy + dx²−y² − (dxz + dyz)/2 − dz² is −0.03, with z along the axis of Vzz. These counts move charge from anions to cations, so they compare only between sites with like neighbours, and to about 0.03 electron. A positive imbalance makes Vzz more positive, but uneven p orbitals, which aren't counted, often outweigh it.", "The remaining notes are on the crystal's structure and ground state.", "In r²SCAN, a gap as narrow as this crystal's is often half the real one, or less."]}, "run_times": {"this_property": ["r²SCAN single point with electric field gradients (14 atoms, 6×6×6 k-mesh): 17 s on 4 vCPUs (AMD EPYC).", "r²SCAN single point (14 atoms, 6×6×6 k-mesh): 20 s on 4 vCPUs (AMD EPYC).", "Together these used 2.5 vCPU-minutes."]}}